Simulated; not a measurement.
{"formula": "Pd3Pt2Sn2", "space_group": "C2/m", "property": "optical response and colour of a metal", "method": {"name": "r²SCAN", "program": "dft", "known_error": "In our tests on 21 metals, its reflectance near 633 nm missed the measured one by 4 percentage points in the median, but by 19 to 28 in copper, TiN and AuAl₂, and in an earlier test by 38 in VN."}, "notes": ["The spectrum is that of independent particles, without local fields or spin–orbit coupling. The free electrons' damping isn't calculated, but taken as 0.1 eV. The transitions between bands are smeared by 0.1 eV, and their lifetimes, which would smooth peaks and dips, are left out.", "A reflectance is a flat surface's at normal incidence, and the colour is that of its mirror reflection in daylight. They and ε are means over polarisations. The film is free-standing and has that mean ε, and the sunlight is AM1.5G. The sphere is far smaller than the wavelength, and a value for a range is a mean over photon energy.", "The lowest plasmon is taken as the first energy at which ε₁ rises through zero with an ε₂ under 2, or under 5 if that zero is sharp."], "structure": {"cell": {"a": 8.776, "b": 4.115, "c": 6.655, "beta": 103.14}, "sites": [["Pd", "2a", 0, 0, 0], ["Pd", "4i", 0.1312, 0, 0.4287], ["Pt", "4i", 0.4025, 0, 0.2476], ["Sn", "4i", 0.3009, 0, 0.8164]], "relaxed_in": "r²SCAN", "starting_structure": "a calculated one from the Alexandria database"}, "values": {"unscreened_plasma_energy_of_free_electrons_eV": 5.91, "least_unscreened_plasma_energy_over_polarisations_eV": 5.15, "polarisation_of_plasmon_and_onset": "in the direction in which the crystal conducts best", "lowest_plasmon_eV": null, "interband_onset_eV": null, "reflectance_percent": {"450 nm": 48, "550 nm": 54, "633 nm": 58, "650 nm": 59}, "permittivity_at_633_nm": {"ε1": -5.7, "ε2": 15}, "interband_ε2": {"0.5 eV": 64, "0.75 eV": 30, "1 eV": 24, "1.25 eV": 22, "1.5 eV": 19, "2 eV": 14, "3 eV": 9.4, "5 eV": 7.2}, "plasmonic_quality_−ε1/ε2_at_633_nm": 0.38, "colour_CIELAB": {"L*": 79, "a*": 0, "b*": 6, "C*": 6}, "sunlight_absorbed_by_an_opaque_piece_percent": 36, "daylight_through_a_10_nm_film_percent": 31, "width_of_hyperbolic_range_eV": 0.0, "absorption_of_a_small_sphere_in_water_um2_per_um3": {"400 to 700 nm": 22, "700 to 1350 nm": 5.5}, "mean_interband_ε2_from_800_to_2500_nm": 28}, "ground_state": {"method": "r²SCAN", "program": "dft", "energy_above_hull_meV_per_atom": 77, "magnetic_order": "none"}, "notes_on_the_results": {"notes": ["The free electrons' plasma energy is 5.91 eV (6.5 nearly perpendicular to the bc plane, 6.0 along b and 5.1 at 5° from c). The plasmon is given for light polarised in the direction in which the crystal conducts best. That polarisation's ε₁ first rises through zero at 3.90 eV, but with an ε₂ of 8.3 that is too damped to count as a plasmon. That polarisation has no plasmon up to 24 eV.", "For light polarised in the direction in which the crystal conducts best, the ε₂ of the transitions between bands is already over 1 at 0.3 eV, the lowest energy that is looked at, so no onset is given.", "At 633 nm, depending on the polarisation, the reflectance runs from 56 to 59%, a contrast of 3 points.", "The absorption of a small sphere of it in water has no strong, clear peak between 0.5 and 5 eV, but rises to 53 μm² per μm³ by 5 eV. The sphere's plasmon needs ε₁ near −3.5 and a small ε₂.", "From 3.52 eV to 4.35 eV, ε₁ is negative for one polarisation and positive for another, and that is the widest of several such stretches. But to count as hyperbolic it has to be larger in size than ε₂ in both, and no such range is 0.05 eV wide. Within that stretch it comes nearest at 3.84 eV, where ε is −0.89 + 8.3i at 49° from c and 1.2 + 7.5i at 36° from a."]}, "run_times": {"this_property": ["r²SCAN single point with independent-particle optics (7 atoms, 576 k-points, 122 bands, k·p interpolation between the k-points): 2.8 min on 4 vCPUs (AMD EPYC)."]}}